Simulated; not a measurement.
{"formula": "Mg3PdPt2In3", "space_group": "P-62m", "property": "Bader charges", "method": {"name": "r²SCAN, with Bader's analysis of the density", "program": "our DFT code", "known_error": "In our tests on over 100 crystals, our DFT code's and VASP's mean charges of an element differed by 0.01 e in the median, and by about 0.3 e at most, in perchlorates, where our DFT code's match a calculation with all the electrons."}, "notes": ["A Bader charge is not an oxidation state: in a salt it's usually smaller, and in an alloy it also counts how the atoms share the space.", "Our own script averages the atoms' charges, and gives any maximum of the density on a bond between two like atoms of a non-metal or metalloid to those atoms.", "Electrons between the atoms, as in an electride, count as an atom's unless the density has a maximum there.", "The values leave out spin–orbit coupling."], "structure": {"cell": {"a": 7.596, "c": 3.364}, "sites": [["Mg", "3f", 0.3906, 0, 0], ["Pd", "1a", 0, 0, 0], ["Pt", "2d", "1/3", "2/3", 0.5], ["In", "3g", 0.7183, 0, 0.5]], "relaxed_in": "r²SCAN", "starting_structure": "a calculated one from the Alexandria database"}, "values": {"mean_charges_e": {"Mg": 1.6, "Pd": -1.29, "Pt": -1.93, "In": 0.11}, "mean_basin_volumes_Å3": {"Mg": 6.2, "Pd": 23.4, "Pt": 30.7, "In": 21.6}}, "ground_state": {"method": "r²SCAN", "program": "our DFT code", "energy_above_hull_meV_per_atom": 51, "magnetic_order": "none"}, "run_times": {"this_property": ["Our DFT code, r²SCAN single point with Bader charges (9 atoms, 735 k-points): 41 s on 4 vCPUs (AMD EPYC)."]}}